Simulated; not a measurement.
{"formula": "Zr4ZnGa", "space_group": "P4/mcc", "property": "orbital make-up of the electronic states", "method": {"name": "r²SCAN, with Löwdin's projections of the states", "program": "our DFT code", "known_error": "In our tests on 61 crystals, our DFT code and VASP agreed within 0.05 eV on a centre and 1 point on a share nine times in ten, but another choice of orbitals often changes a share by 10 to 60% of itself, and typically moves a centre by 0.1 eV, or by 0.3 for an early metal's d and 0.7 for a metal's p."}, "notes": ["Our DFT code projects the states on free atoms' orbitals, made orthogonal by Löwdin's method, and our own script averages over energy, so counts and shares are approximate.", "A shell's centre is the mean energy of the middle 80% of its filled states, over all its element's atoms, and its marks are the means around their 10% and 90% points. Its count includes its share of the bonds, so a formally empty shell has one too.", "In our tests against measurement (in arXiv:1505.05245 and arXiv:2007.11150), r²SCAN put the d states of Zn and Cd 1.6 to 3.2 eV too high.", "Energies are from the Fermi level, and states are counted down to −17 eV. A shell may have gaps between its marks, so its centre is a mean and needn't be a level. Weight in a distant band can pull a mark far out, and the centre too.", "Densities of states are of both spins, and are converged to about 5%, except beside narrow peaks and in dips. Those at the Fermi level are averaged over about 0.1 eV, so beside a steep edge they take in its tail.", "The rest of the states lies in shells that aren't named, such as most elements' outer s, or in no orbital, as between the atoms. Most metals' empty p shells aren't projected on, so their neighbours' counts and shares take in part of that weight."], "values": {"filled_shells": {"Zr 4d": {"electrons_per_atom": 3.1, "centre_eV": -1.11, "lower_mark_eV": -3.5, "upper_mark_eV": -0.2}, "Zn 3d": {"electrons_per_atom": 9.9, "centre_eV": -7.11, "lower_mark_eV": -7.5, "upper_mark_eV": -6.8}, "Ga 4s": {"electrons_per_atom": 1.1, "centre_eV": -6.48, "lower_mark_eV": -8.3, "upper_mark_eV": -2.4}, "Ga 4p": {"electrons_per_atom": 2.5, "centre_eV": -2.19, "lower_mark_eV": -5.8, "upper_mark_eV": -0.4}}, "states_at_the_fermi_level_per_eV_per_atom": 0.99, "mean_states_per_eV_per_atom_in_ranges_from_the_fermi_level": {"−1.5 to 0 eV": 1.25, "−0.3 to 0 eV": 1.3, "0 to 0.3 eV": 0.85, "0 to 1.5 eV": 0.66}, "shares_at_the_fermi_level_percent": {"Zr 4d": 78, "Ga 4p": 6, "Ga 4s": 1, "the rest": 15}, "states_at_the_fermi_level_per_eV_per_atom_of_its_element": {"Zr 4d": 1.16, "Zn 3d": 0.017, "Ga 4s": 0.059, "Ga 4p": 0.35}}, "structure": {"cell": {"a": 6.829, "c": 5.204}, "sites": [["Zr", "8m", 0.1532, 0.3485, 0], ["Zn", "2a", 0, 0, 0.25], ["Ga", "2c", 0.5, 0.5, 0.25]], "relaxed_in": "r²SCAN", "starting_structure": "a calculated one from the Alexandria database"}, "ground_state": {"method": "r²SCAN", "program": "our DFT code", "energy_above_hull_meV_per_atom": 20, "magnetic_order": "none"}, "notes_on_the_results": {"notes": ["Within 1.5 eV of the Fermi level the density of states, per eV and atom and averaged over about 0.1 eV, is highest (1.59) at −1.00 eV. It stays above half of that from −1.28 to +0.33 eV. Within 1.5 eV of the Fermi level it is lowest (0.43) at −1.40 eV."]}, "run_times": {"this_property": ["Our DFT code, r²SCAN single point with density of states (12 atoms, 175 k-points, 1,300-point k-mesh for the density of states): 26 s on 16 vCPUs (Intel Xeon)."]}}